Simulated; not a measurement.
{"formula": "Mg3HgS4", "space_group": "Pmn2_1", "property": "point defect", "of": {"defect": "F on S's site", "site": ["S", "2a", 0, 0.1791, 0.6277]}, "method": {"name": "HSE06 supercell at one k-point, with the atoms held where r²SCAN left them after a search in PBEsol, and corrected for its size", "program": "VASP 6.6.1, with our DFT code for the band gap and the permittivities, and pydefect 0.10.1 for the correction", "known_error": "Twenty donors' levels were 0.13 eV from measured ones on average, but the eight deeper than 0.1 eV were 0.3 off and the worst 1.2."}, "notes": ["VASP then ran HSE06 on four of the defect's structures and on the perfect cell, with the atoms held. Those are the states that were stable in r²SCAN or might become so, and the hybrid hasn't tested any other charge. The valence-band top is the perfect cell's highest level, moved by r²SCAN's step from its k-point to the true top, and the gap of 3.2 eV is HSE06's by our DFT code. These values leave out spin–orbit coupling, which hardly changes the ground state's gap.", "Only the nearest neighbours are listed, so longer bonds may be left out.", "The remaining notes are on the crystal's structure and ground state.", "The gap in r²SCAN is typically 20 to 30% too narrow, by our tests."], "caution": "Some of these results are doubtful; see the notes after them.", "structure": {"cell": {"a": 8.114, "b": 7.025, "c": 6.585}, "sites": [["Mg", "2a", 0, 0.1684, 0], ["Mg", "4b", 0.2501, 0.6662, 0.0005], ["Hg", "2a", 0, 0.8333, 0.4975], ["S", "2a", 0, 0.1791, 0.6277], ["S", "2a", 0, 0.8351, 0.1064], ["S", "4b", 0.2413, 0.3389, 0.1282]], "relaxed_in": "r²SCAN", "starting_structure": "a calculated one from the Alexandria database"}, "values": {"host_band_gap_eV": 3.22, "stable_charges": null, "transition_levels": [{"charges": "+1/-1", "above_valence_band_eV": null, "below_conduction_band_eV": null}]}, "ground_state": {"method": "r²SCAN", "program": "our DFT code", "energy_above_hull_meV_per_atom": 29, "magnetic_order": "none"}, "notes_on_the_results": {"notes": ["Charges from +1 to −1 were calculated, in a supercell of 48 atoms whose images lie 9.6 Å apart. There, at one mean-value k-point, away from Γ, VASP relaxed 13 defect structures with PBEsol, and then, with r²SCAN, the best at each charge that the defect held. A relaxation stops, often at its first step in the second functional, once it is predicted to gain under 4 meV more in the first or 8 meV in the second, and that gain is counted. One that runs out of steps may have up to 50 meV left. The size correction (after Kumagai and Oba) uses a static permittivity of 8.0 to 8.7 by axis. Of three sites it is on the one that is lowest at a charge of +1, by 0.01 and 0.04 eV in PBEsol. Its other charges were started only there, and on another site its levels may differ.", "As the Fermi level rises through the gap, the defect's charge seems to go from +1 to −1. (+1/−1) isn't settled: at a charge of 0, the study in r²SCAN, with self-interaction taken out, traps its electron, and the hybrid binds it less than that study does, and by under 0.6 eV if at all, on a structure from that study. Whatever that state's energy, the charges +1 and −1 cross 2.44 eV above the valence-band top and 0.78 eV below the conduction-band bottom, so the donor level is at least that deep. The charge of −1 may not be stable at all, since the state at a charge of 0 may lie lower.", "Counting from the valence-band top, the study from r²SCAN's energies, in the same gap, has (+1/0) at 2.14 eV; (0/−1) unsettled at 2.47 eV. That study's energy at a charge of 0 isn't plain r²SCAN's, whose self-interaction tends to spread a carrier. The trapped electron's energy is taken from its orbital, as calculated in the same structure without that carrier. Not all of that study's levels are settled.", "At a charge of +1, it has 3 Mg at 2.13 Å, where S had 3 Mg at 2.45 Å and 1 Hg at 2.58 Å (of which 1 Hg is now 3.90 Å away), and lies 0.6 Å off the site, and one Hg atom has moved 0.8 Å away from the defect's site. At a charge of −1, it has 3 Mg at 2.06 to 2.10 Å, where S had 3 Mg at 2.45 Å and 1 Hg at 2.58 Å (of which 1 Hg is now 2.94 Å away), and lies 1.2 Å off the site, and one Hg atom has moved 0.8 Å towards the defect's site.", "With self-interaction taken out, the study in r²SCAN traps an electron 1.09 eV from the conduction-band bottom, at a charge of 0. Methods can differ by half an eV or more on such a carrier, even on one structure.", "These further numbers aren't settled. A state at a charge of 0 isn't counted, since a carrier is bound less than in r²SCAN with its self-interaction taken out. If it is counted, then by HSE06's own states, at +1, 0 and −1, the metastable (+1/0) lies 0.54 eV below the conduction-band bottom.", "HSE06 often makes so wide a gap too narrow, by a few tenths of an eV or, in the widest, by over 2 eV, so levels may lie further from one edge or both than is given, and one just inside the true gap may be missed."]}, "run_times": {"this_property": ["Our DFT code, r²SCAN single point (16 atoms, 36 k-points): 15 s on 4 vCPUs (AMD EPYC).", "Our DFT code, HSE06 single point (16 atoms, 36 k-points): 96 s on 16 vCPUs (AMD EPYC).", "Our DFT code, r²SCAN single point with band energies (16 atoms, 54 k-points, bands at 4 k-points): 17 s on 4 vCPUs (AMD EPYC).", "Our DFT code, r²SCAN DFPT Γ-point phonons, permittivity and Born charges with their ground state (16 atoms, 48 k-points, further k-points of its own for the field's response): 66 s on 16 vCPUs (AMD EPYC).", "pydefect, finite-size charge corrections, 17 runs: 2 to 3 s each on 4 vCPUs, summing to 37 s.", "Its runs, timed or not, include those on the perfect crystal, and the semilocal search for the defect's structures."]}}